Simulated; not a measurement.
{"formula": "Ni4Ir", "space_group": "I4/m", "property": "shifts of the vibrations at Γ with pressure", "method": {"name": "harmonic modes at Γ, from force constants by displacements in r²SCAN, in cells with 2% less and more volume, with the shape and atoms relaxed, in the same magnetic order", "program": "The DFT code, with our own scripts for the modes and their slopes", "known_error": "In our only test on a metal, Sb, the slope was nearly twice the measured one, while in 14 insulators without moments, half of 62 measured slopes, all under 10 cm⁻¹ per GPa, were met within 0.4."}, "notes": ["A Grüneisen parameter is −d ln ν/d ln V, and a slope is that times the frequency over the bulk modulus, both at zero pressure and 0 K.", "In our tests, two codes' Grüneisen parameters differed by up to 0.15 for lines above 170 cm⁻¹, and mostly by up to 0.4 for those from 90 to 150, and none under 90 was compared. For a line near 90 cm⁻¹ that pressure softens fast, they were −5.9 and −4.4.", "In our tests on 20 non-magnetic metals in r²SCAN, 1.5 times the k-points along each axis changed the highest line's Grüneisen parameter by 3% or less in 18, and by 10 and 14% in the other two.", "The k-points can move a metal's low modes far: in our tests a denser mesh raised one by half in one metal, and made a large imaginary one real in another.", "The values leave out spin–orbit coupling.", "The remaining notes are on the crystal's structure and ground state.", "The magnetic orders were compared without spin–orbit coupling, which is strong on Ir, and can change which is lowest.", "r²SCAN can give a metal moments that are too large, or that the real one lacks, and can choose the wrong order."], "caution": "Some of these results are doubtful; see the notes after them.", "values": {"highest_mode_slope_cm-1_per_GPa": 2.6, "highest_mode_gruneisen_parameter": 2.44, "least_gruneisen_parameter_of_modes_from_50_cm-1": 1.8, "modes": [{"frequency_cm-1": 155, "symmetry": "Au", "allowed_in": "infrared", "gruneisen_parameter": 4.1, "slope_cm-1_per_GPa": 2.7, "kinetic_energy_and_motion": "Ir 55%, Ni 45%"}, {"frequency_cm-1": 168, "symmetry": "Eu", "allowed_in": "infrared", "gruneisen_parameter": 1.8, "slope_cm-1_per_GPa": 1.3, "kinetic_energy_and_motion": "Ni 59%, Ir 41%"}, {"frequency_cm-1": 192, "symmetry": "Ag", "allowed_in": "Raman", "gruneisen_parameter": 2.23, "slope_cm-1_per_GPa": 1.8, "kinetic_energy_and_motion": "Ni 100%"}, {"frequency_cm-1": 206, "symmetry": "Bg", "allowed_in": "Raman", "gruneisen_parameter": 2.42, "slope_cm-1_per_GPa": 2.1, "kinetic_energy_and_motion": "Ni 100%"}, {"frequency_cm-1": 224, "symmetry": "Bu", "allowed_in": "neither Raman nor infrared", "gruneisen_parameter": 2.76, "slope_cm-1_per_GPa": 2.6, "kinetic_energy_and_motion": "Ni 100%"}, {"frequency_cm-1": 233, "symmetry": "Eg", "allowed_in": "Raman", "gruneisen_parameter": 2.17, "slope_cm-1_per_GPa": 2.1, "kinetic_energy_and_motion": "Ni 100%"}, {"frequency_cm-1": 241, "symmetry": "Eu", "allowed_in": "infrared", "gruneisen_parameter": 2.47, "slope_cm-1_per_GPa": 2.5, "kinetic_energy_and_motion": "Ni 86%"}, {"frequency_cm-1": 248, "symmetry": "Bg", "allowed_in": "Raman", "gruneisen_parameter": 2.24, "slope_cm-1_per_GPa": 2.3, "kinetic_energy_and_motion": "Ni 100%"}, {"frequency_cm-1": 254, "symmetry": "Ag", "allowed_in": "Raman", "gruneisen_parameter": 2.44, "slope_cm-1_per_GPa": 2.6, "kinetic_energy_and_motion": "Ni 100%"}], "bulk_modulus_GPa": 238, "percent_change_of_axes_for_1_percent_of_volume": {"a": 0.33, "c": 0.34}}, "structure": {"cell": {"a": 5.645, "c": 3.579}, "sites": [["Ni", "8h", 0.1972, 0.4009, 0], ["Ir", "2a", 0, 0, 0]], "relaxed_in": "r²SCAN", "starting_structure": "a calculated one from the Alexandria database"}, "ground_state": {"method": "r²SCAN", "program": "dft", "energy_above_hull_meV_per_atom": 13, "magnetic_order": "ferromagnetic"}, "notes_on_the_results": {"notes": ["If it's really a metal, free electrons largely hide the infrared lines.", "A separate calculation of its harmonic spectrum, by frozen waves, found no imaginary mode at its own wavevectors."]}, "run_times": {"this_property": ["r²SCAN relaxation in a fixed cell, 7 runs (5 atoms, 2,048 k-points, spin-polarised): from 16 s to 27 s (both of those: 3 steps) on 16 vCPUs (AMD EPYC), summing to 2.5 min.", "r²SCAN finite-difference Γ-point phonons with their ground state, 3 runs (5 atoms, 2,048 k-points, spin-polarised): 7.8 to 10 min each on 16 vCPUs (Intel Xeon), summing to 28 min.", "Together these used 8.1 vCPU-hours."]}}